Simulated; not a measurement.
{"formula": "SrGaTaO5", "space_group": "C2/c", "property": "point defect", "of": {"defect": "Pm on Sr's site"}, "method": {"name": "HSE06 supercell at one k-point, with the atoms held where r²SCAN left them after a search in PBEsol, and corrected for its size, with the 4f electrons of Pm held in the core, as many as Pm³⁺ has", "program": "VASP 6.6.1, with our DFT code for the band gap and the permittivities, and pydefect 0.10.1 for the correction", "known_error": "This sort of defect wasn't checked systematically, but donors' levels deeper than 0.1 eV were 0.3 eV from measured ones on average, and anion vacancies' 0.5 eV; any level at which the 4f shell of Pm gains or loses an electron is missing, and so is any charge that needs one."}, "notes": ["Charges from +1 to −1 were calculated, in a supercell of 80 atoms whose images lie 10.5 Å apart. There, at one mean-value k-point, away from Γ, VASP relaxed ten defect structures with PBEsol, and then, with r²SCAN, the best at each charge that the defect held. A relaxation stops, often at its first step in the second functional, once it is predicted to gain under 4 meV more in the first or 8 meV in the second, and that gain is counted. One that runs out of steps may have up to 50 meV left. The size correction (after Kumagai and Oba) uses a static permittivity of 13 to 38 by axis.", "Only the nearest neighbours are listed, so longer bonds may be left out.", "In such a compound of Ta, HSE06's gap may be too wide as well as too narrow, and the levels' depths err with it.", "The remaining notes are on the crystal's structure and ground state.", "In a wide-gap oxide of Ti, V, Nb, Ta, Mo or W, the gap in r²SCAN is typically 0 to 15% below the measured edge of absorption, by our tests."], "caution": "Some of these results are doubtful; see the notes after them.", "values": {"host_band_gap_eV": 5.22, "stable_charges": [1, 0], "further_charges_may_be_stable": true, "transition_levels": [{"charges": "+1/0", "above_valence_band_eV": null, "below_conduction_band_eV": null}]}, "structure": {"cell": {"a": 6.912, "b": 9.239, "c": 7.482, "beta": 113.98}, "sites": [["Sr", "4e", 0, 0.3301, 0.25], ["Ga", "4e", 0, 0.6864, 0.25], ["Ta", "4a", 0, 0, 0], ["O", "4e", 0, 0.062, 0.25], ["O", "8f", 0.0961, 0.2008, 0.5999], ["O", "8f", 0.2003, 0.4402, 0.9129]], "relaxed_in": "r²SCAN", "starting_structure": "a calculated one from the Alexandria database"}, "ground_state": {"method": "r²SCAN", "program": "our DFT code", "energy_above_hull_meV_per_atom": 0, "magnetic_order": "none"}, "notes_on_the_results": {"notes": ["VASP then ran HSE06 on two of the defect's structures and on the perfect cell, with the atoms held. Those are the states that were stable in r²SCAN or might become so, and the hybrid hasn't tested any other charge. The valence-band top is the perfect cell's highest level, moved by r²SCAN's step from its k-point to the true top, and the gap of 5.2 eV is HSE06's by our DFT code. These values leave out spin–orbit coupling, which narrows the ground state's gap by 0.05 eV.", "As the Fermi level rises through the gap, the defect's charge goes from +1 to 0. (+1/0) isn't settled: at a charge of 0, the study in r²SCAN, with self-interaction taken out, traps its electron, and the hybrid binds it less than that study does, and by under 0.6 eV if at all, on a structure from that study. It isn't known whether the defect can turn negative.", "Counting from the valence-band top, the study from r²SCAN's energies, in the same gap, has (+1/0) at 4.79 eV. That study's energy at a charge of 0 isn't plain r²SCAN's, whose self-interaction tends to spread a carrier. The trapped electron's energy is taken from its orbital, as calculated in the same structure without that carrier.", "At a charge of +1, it has 7 O at 2.37 to 2.55 Å, where Sr had 7 O at 2.48 to 2.70 Å.", "With self-interaction taken out, the study in r²SCAN traps an electron 0.43 eV from the conduction-band bottom, at a charge of 0. Methods can differ by half an eV or more on such a carrier, even on one structure.", "The 4f electrons of Pm are held in the core, so any band edge, level or trapping that they would bring is left out. At a charge of −1 the extra electrons spread widely from each of the search's usual starting structures that settled in PBEsol, whose conduction band lies too low. So four distorted starting structures were relaxed again at a k-point where that band lies 0.18 eV higher. None gave a settled structure with those electrons localised in the gap. A DX centre isn't ruled out.", "These further numbers aren't settled. A state at a charge of 0 isn't counted, since a carrier is bound less than in r²SCAN with its self-interaction taken out. If it is counted, then by HSE06's own states, at +1 and 0, (+1/0) lies 0.02 eV below the conduction-band bottom.", "No starting structure put a second electron into the first one's distortion, so a state with two may lie lower than any here, which would deepen its level or add one."]}, "run_times": {"this_property": ["Our DFT code, r²SCAN single point (16 atoms, 45 k-points): 3 s on 4 vCPUs (AMD EPYC 9R05).", "Our DFT code, HSE06 single point with band energies (16 atoms, 24 k-points, bands at 1 k-point): 41 s on 16 vCPUs (AMD EPYC).", "Our DFT code, r²SCAN single point with band energies (16 atoms, 100 k-points, bands at 4 k-points): 12 s on 4 vCPUs (Intel Xeon 6975P-C).", "Our DFT code, r²SCAN DFPT Γ-point phonons, permittivity and Born charges with their ground state (16 atoms, 45 k-points, further k-points of its own for the field's response): 27 s on 16 vCPUs (AMD EPYC).", "pydefect, finite-size charge corrections, 17 runs: 2 to 4 s each on 4 vCPUs (AMD EPYC), summing to 44 s.", "Its runs, timed or not, include those on the perfect crystal, and the semilocal search for the defect's structures."]}}